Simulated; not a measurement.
{"formula": "Y4RhGa", "space_group": "C2/c", "property": "magnetic moments under pressure", "method": {"name": "r²SCAN, from cells of slightly less and more volume with the shape and atoms relaxed, at 0 K", "program": "dft", "known_error": "In our tests of r²SCAN on three strongly magnetic metals, the net moment's fall with pressure was within 12% of the measured one in two of them, but three times too small in YFe₂, and in 29 crystals whose d ln m/d ln V was 1 or more, another meta-GGA found no magnetic order in half, and typically differed by a factor of two in the rest."}, "caution": "The crystal's structure or ground state is in some doubt; see the notes after the results.", "structure": {"cell": {"a": 8.922, "b": 13.434, "c": 6.183, "beta": 121.34}, "sites": [["Y", "8f", 0.1229, 0.1828, 0.0932], ["Y", "8f", 0.21, 0.4367, 0.3009], ["Rh", "4e", 0, 0.9998, 0.25], ["Ga", "4e", 0, 0.6308, 0.25]], "relaxed_in": "r²SCAN", "starting_structure": "a calculated one from the Alexandria database"}, "values": {"log_moment_slope_with_log_volume": 3.52, "hydrostatic_bulk_modulus_GPa": 51.9}, "ground_state": {"method": "r²SCAN", "program": "dft", "energy_above_hull_meV_per_atom": 68, "magnetic_order": "antiferromagnetic"}, "notes_on_the_results": {"notes": ["With 2% less and more volume (steps of 0.02 in ln V), and the shape and atoms relaxed, in the same magnetic order, the pressure changes by +1.08 and −1.00 GPa, which is a bulk modulus of 51.9 GPa. Each 1% of volume changes a by 0.32%, b by 0.38% and c by 0.38%, and the angles too.", "The integral of the spin density's size, which is 0.21 μB per atom, changes by −7.93% when squeezed and by +6.15% when stretched, so d ln m/d ln V is 3.52.", "The remaining notes are on the crystal's structure and ground state.", "Only some starts reach its moments, and DFT often gives such a metal moments that the real one lacks, so this one's may not be real."]}, "run_times": {"this_property": ["r²SCAN relaxation in a fixed cell, 7 runs (24 atoms, 144 k-points, spin-polarised): from 8.8 min (2 steps) to 21 min (5 steps) on 16 vCPUs (Intel Xeon), summing to 92 min."]}}